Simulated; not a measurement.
{"property": "capture of carriers at a defect's level", "host": "4H-SiC", "formula": "SiC", "space_group": "P6_3mc", "defect": "N on a site of C next to S on a site of C", "symbol": "N_C–S_C", "level": "(+1/0)", "lies_on": "the hexagonal site of C and the quasi-cubic site of C", "series": ["Capture at the levels of N_C–S_C in 4H-SiC", "Capture at the (+1/0) level of N_C in 4H-SiC, alone and with a neighbouring defect", "Capture at the (+1/0) level of S_C in 4H-SiC, alone and with a neighbouring defect"], "method": "Every value is calculated by DFT, and not measured, in our plane-wave PAW DFT code. Each is under its method's name: the screened hybrid HSE06; DD-r²SCAN, which is r²SCAN with a share of 1/ε∞ = 0.151 of unscreened exact exchange; the middle-range hybrid HISS; or plain r²SCAN, whose gap is too narrow. The cell has 160 sites, on r²SCAN's lattice, with a shifted 2×2×2 k-mesh and smooth cutoffs centred on 480 eV (HSE06 and HISS) and 510 eV (DD-r²SCAN and r²SCAN). Each charge's start came from a search of many sites, shapes and spins in r²SCAN and HSE06, on an earlier build. HSE06 relaxed those starts. To find two states that a downhill path joins, one charge's structure is then given the other charge and relaxed. Each method relaxed both states at those spins, and followed each along the line through the minima, with closed shells kept unpolarised. Lower electronic states were searched for at both minima's structures, and not at the other points. The points take a looser SCF tolerance than the default, which moved a test's energy by under 0.2 meV. Where the carrier leaves its orbital on the defect, the difference of the two curves is extended as a straight line. Levels have Kumagai and Oba's correction (Phys. Rev. B 89, 195205), and count from that method's own band edges. The ions beyond the cell are added, as a second vibration that a point charge displaces, to the relaxation energies, Huang–Rhys factors, light, barriers and cross-sections. Cross-sections follow Alkauskas, Yan and Van de Walle (Phys. Rev. B 90, 075202), on each method's anharmonic curves. All take HSE06's electron–phonon coupling with the bands within 26 meV of the edge, uncorrected for the cell's charge, and a point charge's Sommerfeld factor at HSE06's harmonic mean mass. That analysis is by our own code. There is no spin–orbit coupling, dispersion term, vibrational entropy or narrowing of the gap by vibrations.", "lab_check": {"result": "This kind missed most of the marks that were set before it was compared with measurements. Only its levels passed. The figures are HSE06's, mostly for Si, Ge and GaN, and no gate oxide or silicon nitride was checked.", "levels": "Passed in HSE06 and DD-r²SCAN, and missed in the other two. 55 of 57 were found, and missed by 0.13 eV on average (10% of the gap), and by up to 0.67. DD-r²SCAN's missed by 0.13, HISS's by 0.18 and r²SCAN's by 0.28. Differences within a host missed by 0.14 eV, which is 90% of their mean size, though those over 0.2 eV had the right sign in 93% of pairs. The only three in oxides (Ga₂O₃ and ZnO) were all about 0.4 eV too shallow (34 to 71% of their depth). HSE06's gaps of GaN and AlN are 8% too narrow, and the other hybrids' 5 to 16% too wide. Oxides' gaps may be further off.", "relaxation_energies": "Missed. 20 were too large by 0.17 eV on average (53% of the measured mean), as an offset and not a factor, and the other hybrids' were larger still. In GaN about 0.07 eV of that comes from how the measured ones are defined. Changes within a host were good to 28%, and those over 0.1 eV had the right sign in 96% of pairs. Ten phonon energies were 37% too low, largely as they leave out the ions beyond the cell.", "light": "Missed. All 16 energies were too low, by 0.45 eV on average (17%; DD-r²SCAN's missed by 12% and HISS's by 11%) and by up to 1.3 in ZnO, though changes over 0.2 eV within a host all had the right sign. Ten widths in GaN were within 11% on average, but their order was unreliable.", "cross_sections": "Missed badly. 30 of 44 got a value. The 16 that release under three times their relaxation energy were off by a median factor of 10, and by up to 10⁵. The other 14 were off by a median factor of about 6,000, and by up to 10¹⁰ or more, nearly all too low, as were all 7 at attractive centres.", "barriers": "Missed. The cross-sections' own had a value for only 11, which missed by 0.02 eV on average, or as much as their size. Of the 16 classical barriers on the curves, 8 were under 0.1 eV, and the rest were 0.12 to 2.3 eV. So a high barrier or a small cross-section here doesn't show that the real capture is slow."}, "known_error": "A random sample, of 69 levels of 25 defects, was repeated in HSE06 in a cell about twice as large, at one k-point. In gaps over 2 eV the levels moved by 0.3% of the gap on average, the relaxation energies by 1.5% of their mean and the barriers by 5% of theirs. In narrower gaps those were 1.3%, 7% and 27%, the last mostly in a few cases. Cross-sections typically moved under twofold, but at worst by over 10⁵ (in Ge). By the later, fuller set of those repeats, about one in nine distances between the minima, and one in seven Huang–Rhys factors, moved by 10% or more. Searching 26 crossings in all coordinates changed their barriers by about 20% of their mean, and lowered 5 by over 0.1 eV. In a small cell, VASP's HSE06 repeated 172 sums of the two relaxation energies to 0.3% of their mean in the wider gaps, and to 0.5% in the narrower. In one more it ended in another electronic state, and was 55% higher. A barrier that rests on an extended curve is rough. Searching 61 defects again, with three times the random moves, found a lower state at 7 of their 183 stable charges (4%).", "definitions": "Q is the mass-weighted distance along the straight line from the higher charge's minimum (x = 0) to the lower's (x = 1). A charge's relaxation energy is its energy at the other's structure above its own minimum. Its phonon energy is from the cell's curvature along Q about that minimum, and its Huang–Rhys factor counts the phonons in its relaxation. A barrier on the curves is the least classical energy at which the two states meet, with the carrier at its band's edge. Tunnelling or a crossing off the line can make a real activation energy far lower, and a repulsive centre's field adds to it. Marcus's is (released − λ)²/4λ, for the mean relaxation energy λ, where the two are within twofold. A capture is inverted if it releases more than the final charge's relaxation energy. Light's energies are vertical ones, between the level and that band's edge. They're given where they lie in the gap and both charges keep the carrier on the defect, and don't show that it glows. A width is at half height, for a Gaussian. It takes one vibration along the line for all those in the cell, and so is narrower than they would give wherever soft and stiff ones both take part. A cross-section is for direct capture by many phonons alone, into one final structure, and is the coefficient over √(3kT/m), with the density-of-states mass. It leaves out capture through excited or hydrogen-like states, other vibrations, Auger capture and light, so a real one can be far larger. The carrier is taken to be in its band, though many oxides trap holes by themselves. A host's atom between the sites, with an empty site beside it, has sometimes just swung aside by about 1 Å, with its bonds whole. A small v is a vacancy.", "notes_with_values_in_HSE06_unless_they_name_another_method": ["Some of these results are doubtful; see the notes after them."], "band_gap_eV": {"HSE06": 3.14, "DD-r²SCAN": 3.5, "HISS": 3.68, "r²SCAN": 2.61}, "level_above_valence_band_eV": {"HSE06": 3.08, "DD-r²SCAN": 3.18, "HISS": 3.51, "r²SCAN": 2.58}, "distance_between_the_minima_u½Å": {"HSE06": 1.21, "DD-r²SCAN": 1.33, "HISS": 1.35, "r²SCAN": 1.23}, "longest_move_of_an_atom_Å": {"HSE06": 0.19, "DD-r²SCAN": 0.21, "HISS": 0.22, "r²SCAN": 0.2}, "part_of_each_relaxation_energy_from_ions_beyond_the_cell_eV": 0.09, "states": [{"charge": 1, "net_spin_μB": 0, "structure_in_HSE06": "One N lies on a 4-fold site of C, with 4 Si at 1.81 to 2.06 Å. One S lies on a 4-fold site of C, with 4 Si at 2.16 to 2.49 Å. Those two atoms are 2.98 Å apart. Of the host's other atoms, these have drawn together: Si–Si from 3.08 to 2.57 Å, Si–Si from 3.08 to 2.58 Å and Si–Si from 3.08 to 2.39 Å.", "relaxation_energy_eV": {"HSE06": 0.61, "DD-r²SCAN": 0.75, "HISS": 0.78, "r²SCAN": 0.63}, "phonon_energy_meV": {"HSE06": 56, "DD-r²SCAN": 58, "HISS": 58, "r²SCAN": 56}, "Huang_Rhys_factor": {"HSE06": 10.0, "DD-r²SCAN": 12.0, "HISS": 13.0, "r²SCAN": 10.0}}, {"charge": 0, "net_spin_μB": 1, "structure_in_HSE06": "One N lies on a 4-fold site of C, with 4 Si at 1.81 to 2.04 Å. One S lies on a 4-fold site of C, with 4 Si at 2.15 to 2.47 Å. Those two atoms are 3.03 Å apart. Of the host's other atoms, these have drawn together: Si–Si from 3.08 to 2.40 Å.", "relaxation_is_a_rough_one_from_an_extended_curve_in": "HSE06, DD-r²SCAN, HISS and r²SCAN", "relaxation_energy_eV": {"HSE06": 0.39, "DD-r²SCAN": 0.46, "HISS": 0.53, "r²SCAN": 0.37}, "phonon_energy_meV": {"HSE06": 41, "DD-r²SCAN": 47, "HISS": 46, "r²SCAN": 42}, "Huang_Rhys_factor": {"HSE06": 7.9, "DD-r²SCAN": 8.7, "HISS": 10.0, "r²SCAN": 7.4}}], "electron_capture": {"reaction": "N_C–S_C(+1) + e⁻ → N_C–S_C(0)", "centre": "attractive", "energy_released_eV": {"HSE06": 0.06, "DD-r²SCAN": 0.32, "HISS": 0.17, "r²SCAN": 0.03}, "barrier_rests_on_an_extended_curve_in": "HSE06, DD-r²SCAN, HISS and r²SCAN", "barrier_on_the_curves_eV": {"HSE06": 0.08, "DD-r²SCAN": 0.01, "HISS": 0.07, "r²SCAN": 0.09}, "Marcus's_barrier_eV": {"HSE06": 0.1, "DD-r²SCAN": 0.03, "HISS": 0.09, "r²SCAN": 0.11}, "absorbed_light_that_frees_the_carrier_eV": {"HSE06": 0.67, "DD-r²SCAN": 1.07, "HISS": 0.95, "r²SCAN": 0.65}, "doubts_on_the_cross_section": "A value over 1.2e-13 cm² passes what s-wave scattering allows at 300 K, so it only shows that the capture is very fast.", "direct_multiphonon_cross_section_at_300_K_cm²": {"HSE06": 3.5e-14, "DD-r²SCAN": 5.4e-13, "HISS": 6e-14, "r²SCAN": 1.8e-14}, "its_range_among_the_hybrids_in_decades": 1.2, "in_HSE06": {"coupling_eV_per_u½Å": 0.16, "coupling_taken_at": "N_C–S_C(0)", "Sommerfeld_factor_at_300_K": 9.5, "coefficient_at_300_K_cm³_per_s": 7e-07, "cross_section_cm²": {"150 K": 4.1e-14, "450 K": 3.6e-14}, "its_activation_energy_near_300_K_eV": 0.0}}, "hole_capture": {"reaction": "N_C–S_C(0) + h⁺ → N_C–S_C(+1)", "centre": "neutral", "energy_released_eV": {"HSE06": 3.08, "DD-r²SCAN": 3.18, "HISS": 3.51, "r²SCAN": 2.58}, "barrier_rests_on_an_extended_curve_in": "HSE06, DD-r²SCAN, HISS and r²SCAN", "barrier_on_the_curves_eV": {"HISS": "over 1.4", "r²SCAN": "over 0.6"}, "Marcus's_barrier_eV": {"HSE06": "over 2.5", "DD-r²SCAN": "over 2.5", "HISS": "over 2.5", "r²SCAN": 2.18}, "emitted_light_eV": {"HSE06": 2.47, "DD-r²SCAN": 2.43, "HISS": 2.73, "r²SCAN": 1.95}, "its_width_at_0_K_eV": {"HSE06": 0.51, "DD-r²SCAN": 0.54, "HISS": 0.55, "r²SCAN": 0.51}, "doubts_on_the_cross_section": "In HSE06 the capture releases over three times its relaxation energy, where one vibration gives far too little, and other routes usually take over. The coupling along the line is very weak, as it is where symmetry forbids it, so other vibrations, or a band just past the edge, may carry the capture.", "direct_multiphonon_cross_section_at_300_K_cm²": {"HSE06": "under 1e-24", "DD-r²SCAN": "under 1e-24"}, "in_HSE06": {"coupling_eV_per_u½Å": 0.0037, "coupling_taken_at": "N_C–S_C(0)", "Sommerfeld_factor_at_300_K": 1.0}}, "agreement_between_methods": {"the_level_lies": {"in the gap's upper half": "HSE06, DD-r²SCAN, HISS and r²SCAN"}, "the_lower_barrier_on_the_curves_is": {"the electron's": "HSE06 and DD-r²SCAN"}, "the_electron's_capture_is": {"not inverted": "HSE06, DD-r²SCAN, HISS and r²SCAN"}, "the_hole's_capture_is": {"inverted": "HSE06, DD-r²SCAN, HISS and r²SCAN"}, "range_of_λ_among_the_hybrids_as_percent_of_its_mean": 27}, "atoms_in_HSE06": {"orbital_that_takes_the_carrier": "By Löwdin's projections at x = 0.5 and one k-point, which can make like atoms differ, it has 18% on Si7 (mostly p), and 31% on the half of the atoms that is furthest from the defect.", "bonds_and_near_distances_that_change_most_Å_from_+1_to_0": ["Si7–S1 2.184 → 2.336", "Si11–C5 1.868 → 1.898", "C3–Si12 1.872 → 1.902", "Si10–C4 1.869 → 1.898", "C2–Si9 1.893 → 1.870", "Si8–C1 1.893 → 1.871"], "columns": "atom | place at x = 0, in Å from the defect's middle | move to x = 1, in Å | moments at x = 0 and 1, in μB | Bader charges likewise", "nearest_atoms": ["N1 | 0.66 -0.38 1.28 | 0.01 0.00 0.01 | 0.00 0.00 | -2.37 -2.38", "S1 | -0.66 0.38 -1.28 | 0.01 -0.01 -0.04 | 0.00 0.02 | -1.56 -1.54", "Si1 | -0.78 -1.34 1.84 | 0.00 0.00 0.00 | 0.00 0.00 | 2.92 2.91", "Si2 | 0.78 1.34 1.84 | 0.00 0.00 0.00 | 0.00 0.00 | 2.92 2.92", "Si3 | 1.36 -0.78 -0.41 | -0.02 0.01 -0.01 | 0.00 0.00 | 1.89 1.93", "Si4 | 2.42 -1.39 1.64 | -0.01 0.01 -0.01 | 0.00 0.00 | 2.66 2.63", "Si5 | -0.74 2.44 -0.63 | 0.00 -0.03 -0.01 | 0.00 0.00 | 2.85 2.85", "Si6 | -2.49 -0.57 -0.63 | 0.03 0.01 -0.01 | 0.00 0.00 | 2.85 2.85", "Si7 | -0.73 0.43 -3.46 | 0.00 0.00 -0.20 | 0.00 0.20 | 2.84 2.56", "C1 | -2.29 -0.47 -3.88 | -0.03 -0.02 0.01 | 0.00 0.03 | -2.86 -2.92", "C2 | -0.73 2.22 -3.88 | 0.00 0.04 0.01 | 0.00 0.03 | -2.86 -2.92", "Si8 | -3.83 0.43 -3.23 | 0.00 -0.01 0.01 | 0.00 0.02 | 2.86 2.86", "Si9 | -2.28 3.10 -3.23 | 0.01 0.00 0.01 | 0.00 0.02 | 2.86 2.86", "Si10 | 0.82 -0.47 -5.78 | -0.03 0.02 0.02 | 0.00 0.07 | 2.87 2.84", "Si11 | -2.28 -0.47 -5.78 | 0.03 0.02 0.02 | 0.00 0.07 | 2.87 2.84", "Si12 | -0.73 2.22 -5.78 | 0.00 -0.03 0.02 | 0.00 0.07 | 2.87 2.84", "C3 | -0.74 3.99 -6.38 | 0.00 -0.01 0.00 | 0.00 0.01 | -2.86 -2.85", "C4 | 2.35 -1.35 -6.38 | -0.01 0.00 0.00 | 0.00 0.01 | -2.86 -2.85", "C5 | -3.82 -1.36 -6.38 | 0.01 0.01 0.00 | 0.00 0.01 | -2.86 -2.86"]}, "curves_in_HSE06": {"columns": "x | Q in u½Å | the cell's energy in eV above its own minimum, of N_C–S_C(+1) | of N_C–S_C(0). Brackets mark a point that the curve leaves out, as one charge's electrons are changing their state there or before it, and a dash one that wasn't obtained.", "points": ["-2.03 | -2.46 | 2.620 | (2.646)", "-1.52 | -1.84 | 1.416 | (1.470)", "-1.02 | -1.23 | 0.613 | (0.689)", "-0.51 | -0.62 | 0.147 | (0.239)", "0.00 | 0.00 | 0.000 | (0.086)", "0.25 | 0.30 | 0.034 | (0.075)", "0.50 | 0.61 | 0.135 | 0.060", "0.75 | 0.91 | 0.299 | 0.017", "1.00 | 1.21 | 0.525 | 0.000", "1.74 | 2.11 | 1.533 | 0.197", "2.25 | 2.73 | (2.447) | 0.630", "2.80 | 3.40 | – | 1.421", "3.36 | 4.08 | – | (2.019)"]}, "host_crystal": {"primitive_cell_Å": ["3.0779 0.0000 0.0000", "-1.5390 2.6655 0.0000", "0.0000 0.0000 10.0772"], "supercell_matrix": [[0, 4, 0], [2, -1, -1], [-5, -2, 0]], "nearest_image_Å": 12.3, "means_over_directions_in_r²SCAN": {"optical_permittivity": 6.64, "static_permittivity": 10.0, "mean_longitudinal_optical_phonon_meV": 121}, "masses_of_one_band_and_valley_in_HSE06": {"electron": {"density_of_states": 0.35, "harmonic_mean": 0.34}, "hole": {"density_of_states": 1.6, "harmonic_mean": 0.68}}}, "notes_on_the_results": {"notes_with_values_in_HSE06_unless_they_name_another_method": ["In HSE06, DD-r²SCAN, HISS and r²SCAN part of the carrier's orbital lies far from the defect's middle, so its values may depend on the cell's size."]}, "run_times": ["HSE06 relaxation and search for lower electronic states in our DFT code, 3 runs (160 atoms): 24 to 30 s each on one H100.", "HSE06 in our DFT code: both charges' relaxations, the points of both curves, and the searches for lower electronic states (160 atoms): 239 s on one H100.", "HSE06 relaxation of the perfect supercell, and band edges in the primitive cell, in our DFT code (160 atoms): 14 s on one H200.", "HSE06 electron–phonon couplings with the band edges in our DFT code (160 atoms): 97 s on one H100.", "DD-r²SCAN in our DFT code: both charges' relaxations, the points of both curves, and the searches for lower electronic states (160 atoms): 317 s on one H100.", "DD-r²SCAN relaxation of the perfect supercell, and band edges in the primitive cell, in our DFT code (160 atoms): 15 s on one H200.", "HISS in our DFT code: both charges' relaxations, the points of both curves, and the searches for lower electronic states (160 atoms): 326 s on one H100.", "HISS relaxation of the perfect supercell, and band edges in the primitive cell, in our DFT code (160 atoms): 38 s on one H200.", "r²SCAN in our DFT code: both charges' relaxations, the points of both curves, and the searches for lower electronic states (160 atoms): 1,195 s on 32 vCPUs (AMD EPYC 9755).", "r²SCAN relaxation of the perfect supercell, and band edges in the primitive cell, in our DFT code (160 atoms): 17 s on 32 vCPUs (AMD EPYC)."]}